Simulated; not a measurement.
{"formula": "CaAl2TiO6", "space_group": "C2/c", "property": "orbital make-up of the electronic states", "method": {"name": "r²SCAN, with Löwdin's projections of the states", "program": "our DFT code", "known_error": "In our tests on 61 crystals, our DFT code and VASP agreed within 0.05 eV on a centre and 1 point on a share nine times in ten, but another choice of orbitals often changes a share by 10 to 60% of itself, and typically moves a centre by 0.1 eV, or by 0.3 for an early metal's d and 0.7 for a metal's p."}, "notes": ["Our DFT code projects the states on free atoms' orbitals, made orthogonal by Löwdin's method, and our own script averages over energy, so counts and shares are approximate.", "A shell's centre is the mean energy of the middle 80% of its filled states, over all its element's atoms, and its marks are the means around their 10% and 90% points. Its count includes its share of the bonds, so a formally empty shell has one too.", "What a shell has below the lowest energy that is counted, as in the 2s bands of N, O and F, is left out, so its count can be short.", "Energies are from the valence-band top, and states are counted down to −12 eV. A shell may have gaps between its marks, so its centre is a mean and needn't be a level. Weight in a distant band can pull a mark far out, and the centre too.", "The shares of the highest filled and the lowest empty state are means over any states that are degenerate with them. Those within 0.3 eV can differ, since a flatter band nearby can outweigh that state.", "The rest of the states lies in shells that aren't named, such as most elements' outer s, or in no orbital, as between the atoms. Most metals' empty p shells aren't projected on, so their neighbours' counts and shares take in part of that weight.", "The empty d shell of Ca is projected on for the shares, and not for the counts.", "The d shell of Ca is wide enough to take in part of the neighbours' states, so its weight in the filled states can be too high.", "The remaining notes are on the crystal's structure and ground state.", "In a wide-gap oxide of Ti, V, Nb, Ta, Mo or W, the gap in r²SCAN is typically 0 to 15% below the measured edge of absorption, by our tests."], "values": {"filled_shells": {"Al 3p": {"electrons_per_atom": 0.7, "centre_eV": -3.33, "lower_mark_eV": -4.4, "upper_mark_eV": -1.5}, "Ti 3d": {"electrons_per_atom": 2.1, "centre_eV": -2.91, "lower_mark_eV": -4.3, "upper_mark_eV": -1.3}, "O 2p": {"electrons_per_atom": 5.1, "centre_eV": -2.21, "lower_mark_eV": -4.3, "upper_mark_eV": -0.4}}, "shares_within_0.3_eV_of_the_valence_band_top_percent": {"O 2p": 95, "Ti 3d": 1, "Ca 3d": 1, "Al 3p": 1, "the rest": 2}, "shares_within_0.3_eV_of_the_conduction_band_bottom_percent": {"Ti 3d": 81, "O 2p": 14, "Ca 3d": 2, "Al 3p": 1, "the rest": 3}, "shares_of_the_highest_filled_state_percent": {"O 2p": 96, "Ca 3d": 1, "the rest": 3}, "shares_of_the_lowest_empty_state_percent": {"Ti 3d": 83, "O 2p": 11, "Ca 3d": 2, "the rest": 4}}, "structure": {"cell": {"a": 8.692, "b": 10.685, "c": 5.974, "beta": 115.89}, "sites": [["Ca", "4e", 0, 0.1068, 0.25], ["Al", "8f", 0.1294, 0.4266, 0.1718], ["Ti", "4e", 0, 0.8047, 0.25], ["O", "8f", 0.099, 0.267, 0.0576], ["O", "8f", 0.1193, 0.45, 0.4632], ["O", "8f", 0.1326, 0.0817, 0.6887]], "relaxed_in": "r²SCAN", "starting_structure": "a calculated one from the Alexandria database"}, "ground_state": {"method": "r²SCAN", "program": "our DFT code", "energy_above_hull_meV_per_atom": 93, "magnetic_order": "none"}, "run_times": {"this_property": ["Our DFT code, r²SCAN single point with density of states, 2 runs (20 atoms, 80 k-points, 891-point k-mesh for the density of states): 29 to 39 s each on 16 vCPUs (AMD EPYC).", "Of these, the runs added for the analysis of the shells (methods run: r²SCAN) used 7.7 vCPU-minutes.", "Of these, the runs added for the analysis of the band edges (methods run: r²SCAN) used 10 vCPU-minutes.", "A calculation may also rest on runs that weren't added for it."]}}